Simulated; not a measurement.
{"material": "Ag(111) on WO₃(−101) (monoclinic tungsten trioxide structure)", "family": "metal films on oxides and halides", "design": {"metal": "Ag(111)", "substrate": "WO3(-101)"}, "interface": "Ag(111) on WO₃(−101) (monoclinic tungsten trioxide structure)", "metal_structure": "fcc", "model": "A clean film on a clean face, at 0 K. It is strained to a common cell with at least six of its atoms to a layer, and never to a smaller one or a multiple of that, even where the two lattices match, so it usually meets the face at many different sites. The work of adhesion is the work to part them, or twice the metal's surface energy if that is less. The contact angle follows from it by the Young–Dupré equation.", "method": "r²SCAN+rVV10 with PAW at 450 eV, in the DFT code. The learned potential PET-MAD searched for the face's reconstruction and the film's placing, and DFT relaxed the lowest that it found, with the ceramic's lower half held and the film's outer layers rigid. There is no dipole correction. Each material's crystal and surface energy, and an insulator's band edges, were calculated once beforehand, and aren't among this design's timed runs.", "check_against_measurements": {"summary": "The work of adhesion was compared with published wetting, mostly read at second hand (Harding 1970, Ogino 1973, Li 1992, Gladkikh 2015, and others). Nearly all is of liquid drops, whose works were divided by 0.78, the median ratio of the liquids' measured tensions to the calculated surface energies. On 46 pairs, changes were 0.73 J/m² off, against 0.84 for predicting none, but changes of substrate alone were no better than predicting none, and Fe, Co and Ni on silica came out about 1 J/m² too low. So the least change is supported only for a change of metal. A single contact angle, fitted to all pairs, does better, at 0.60. Pairs that reacted in the laboratory were left out, though some are allowed here, such as Ti on MgO. The angle was not scored, and the height and the barrier are unchecked. Three pairs that were found later, on Y₂O₃ and BaTiO₃, were missed by 0.4 to 0.6 J/m², and leave those figures nearly as they are. Only 16 of the listed crystals were compared, so the rest are unchecked, as are films of Sb, Bi and compounds.", "properties": {"work of adhesion": {"bar": "missed, with an error in a change of 0.73 J/m² where at most 0.45 was allowed, and 73% of signs right where 80% were needed", "least_change_taken_as_resolved": "0.8 J/m²"}}, "failed": {"a work of adhesion's change between two substrates": "an error in a change of 0.68 J/m², against a bar of 0.45 and 0.60 for predicting no change"}}, "warnings": ["A barrier below about 1 eV may be no barrier at all, since r²SCAN's Fermi level stops near its own conduction edge, which lies up to 0.8 eV below HSE06's.", "There is no Hubbard U, and no spin unless the metal is a magnet, so electrons that pass to the oxide's cations are poorly described."], "work_of_adhesion_J_per_m2": 0.66, "work_to_part_J_per_m2": 0.66, "work_to_part_before_sides_relax_J_per_m2": 1.04, "work_to_part_by_PET_MAD_J_per_m2": 0.63, "given_back_as_sides_relax_J_per_m2": {"film": 0.02, "ceramic": 0.36}, "contact_angle_degrees": 118, "metal_surface_energy_J_per_m2": 1.24, "ceramic_surface_energy_mean_of_both_faces_J_per_m2": 0.78, "first_layer_above_highest_ceramic_atom_angstrom": 1.72, "first_layer_to_nearest_ceramic_atom": {"Ag–W": {"least_angstrom": 3.81, "mean_angstrom": 4.37, "film_atoms": 15, "film_atoms_near_the_least": 10, "near_means_within_angstrom": 0.35}, "Ag–O": {"least_angstrom": 2.32, "mean_angstrom": 3.07, "film_atoms": 15, "film_atoms_near_the_least": 10, "near_means_within_angstrom": 0.35}}, "in_the_top_angstrom_of_a_cell_of_the_bare_face": "2 O", "area_angstrom2": 113.3, "film_principal_strains": [0.0316, 0.0177], "angle_as_laid_between_film_shortest_in_plane_bond_and_face_shortest_repeat_degrees": 0.0, "k_mesh": [3, 3, 1], "electron_barrier_with_HSE06_edges_eV": 0.05, "ceramic_HSE06_gap_on_its_mesh_eV": 3.1, "barrier_range_over_the_middle_atoms_eV": 0.53, "barrier_definition": "The bulk's HSE06 conduction edge, lined up on the electrostatic potential at the slab's middle atoms, less the slab's r²SCAN+rVV10 Fermi level. The range is the span of those atoms' line-ups. That span is between single sites of a thin, relaxed slab, and isn't the mean's error. In 173 test designs the innermost atoms alone moved the mean by at most about 0.25 eV.", "bulk_HSE06_and_r2SCAN_edges_seconds_on_16_CPUs": 1172, "crystals": ["WO₃ is indexed in P21/c, with a = 7.277 Å, b = 7.432 Å, c = 10.402 Å, β = 132.9°, as DFT relaxed it. It started from the Crystallography Open Database's entry 2106382, which PET-MAD relaxed first."], "structure_relaxed_by_PET_MAD": {"cell_angstrom": [[-7.619, 7.432, 0.0], [-7.619, -7.432, 0.0], [0.0, 0.0, 36.13]], "elements": ["W", "W", "W", "W", "O", "O", "O", "O", "O", "O", "O", "O", "O", "O", "O", "O", "O", "O", "O", "O", "O", "O", "O", "O", "O", "O", "O", "O", "W", "W", "W", "W", "W", "W", "W", "W", "O", "O", "O", "O", "O", "O", "O", "O", "O", "O", "O", "O", "O", "O", "O", "O", "O", "O", "O", "O", "O", "O", "O", "O", "W", "W", "W", "W", "W", "W", "W", "W", "O", "O", "O", "O", "O", "O", "O", "O", "O", "O", "O", "O", "O", "O", "O", "O", "O", "O", "O", "O", "O", "O", "O", "O", "W", "W", "W", "W", "W", "W", "W", "W", "O", "O", "O", "O", "O", "O", "O", "O", "O", "O", "O", "O", "O", "O", "O", "O", "O", "O", "O", "O", "O", "O", "O", "O", "W", "W", "W", "W", "Ag", "Ag", "Ag", "Ag", "Ag", "Ag", "Ag", "Ag", "Ag", "Ag", "Ag", "Ag", "Ag", "Ag", "Ag", "Ag", "Ag", "Ag", "Ag", "Ag", "Ag", "Ag", "Ag", "Ag", "Ag", "Ag", "Ag", "Ag", "Ag", "Ag", "Ag", "Ag", "Ag", "Ag", "Ag", "Ag", "Ag", "Ag", "Ag", "Ag", "Ag", "Ag", "Ag", "Ag", "Ag", "Ag", "Ag", "Ag", "Ag", "Ag", "Ag", "Ag", "Ag", "Ag", "Ag", "Ag", "Ag", "Ag", "Ag", "Ag"], "positions_angstrom": [[-10.818, -3.649, 7.18], [-10.818, 3.783, 7.18], [-3.421, 0.087, 7.182], [-11.04, 0.087, 7.182], [-10.7, -1.817, 7.352], [-3.081, -1.817, 7.352], [-11.168, 0.102, 5.5], [-3.549, 0.102, 5.5], [-10.736, 3.643, 5.501], [-10.736, -3.789, 5.501], [-3.531, 1.896, 7.521], [-11.15, 1.896, 7.521], [-4.948, 3.947, 8.006], [-4.948, -3.485, 8.006], [-12.684, -0.242, 8.013], [-5.064, -0.242, 8.013], [-1.636, 0.184, 7.977], [-9.256, 0.184, 7.977], [-9.154, -3.916, 8.002], [-9.154, 3.516, 8.002], [-9.336, -1.934, 9.701], [-9.336, 5.498, 9.701], [-7.039, 3.962, 9.605], [-7.039, -3.47, 9.605], [-7.199, -0.379, 9.626], [-14.818, -0.379, 9.626], [-5.478, 1.789, 9.605], [-13.097, 1.789, 9.605], [-9.236, -0.148, 9.821], [-1.616, -0.148, 9.821], [-5.035, 3.512, 9.832], [-5.035, -3.921, 9.832], [-13.09, -0.205, 9.907], [-5.47, -0.205, 9.907], [-8.735, -3.848, 9.886], [-8.735, 3.585, 9.886], [-12.616, -1.916, 10.19], [-4.997, -1.916, 10.19], [-10.899, -4.053, 10.058], [-10.899, 3.38, 10.058], [-10.971, 0.192, 10.033], [-3.351, 0.192, 10.033], [-8.686, -5.637, 10.076], [-8.686, 1.796, 10.076], [-8.792, -0.272, 11.707], [-1.172, -0.272, 11.707], [-8.776, -3.454, 11.703], [-8.776, 3.978, 11.703], [-5.533, 3.433, 11.713], [-5.533, -3.999, 11.713], [-5.512, 0.277, 11.705], [-13.131, 0.277, 11.705], [-12.62, -1.792, 13.18], [-5.001, -1.792, 13.18], [-3.254, 0.377, 13.228], [-10.873, 0.377, 13.228], [-10.969, -3.924, 13.229], [-10.969, 3.508, 13.229], [-8.666, -5.502, 13.272], [-8.666, 1.931, 13.272], [-5.446, 3.93, 13.497], [-5.446, -3.503, 13.497], [-1.131, 0.16, 13.502], [-8.751, 0.16, 13.502], [-9.283, -3.557, 13.569], [-9.283, 3.876, 13.569], [-4.968, 0.214, 13.574], [-12.588, 0.214, 13.574], [-9.352, -1.788, 13.821], [-9.353, 5.645, 13.815], [-14.681, -0.187, 13.866], [-7.064, -0.188, 13.87], [-7.156, 4.077, 13.87], [-7.157, -3.358, 13.868], [-5.395, 1.925, 13.899], [-13.013, 1.924, 13.903], [-4.845, 4.014, 15.405], [-4.86, -3.422, 15.42], [-12.472, -0.272, 15.412], [-4.866, -0.259, 15.42], [-1.662, 0.273, 15.434], [-9.306, 0.285, 15.413], [-9.265, -3.981, 15.423], [-9.257, 3.463, 15.43], [-9.16, -1.871, 17.082], [-9.16, 5.554, 17.106], [-7.039, 3.839, 16.981], [-7.048, -3.593, 16.982], [-7.119, -0.161, 16.964], [-14.724, -0.155, 16.983], [-5.249, 1.848, 16.993], [-12.868, 1.845, 16.997], [-9.225, -0.042, 17.187], [-1.608, -0.049, 17.221], [-4.937, 3.641, 17.173], [-4.942, -3.791, 17.195], [-12.966, -0.1, 17.19], [-5.364, -0.097, 17.21], [-8.795, -3.791, 17.201], [-8.786, 3.644, 17.223], [-12.699, -1.872, 17.567], [-5.086, -1.867, 17.575], [-10.834, -3.866, 17.574], [-10.837, 3.561, 17.588], [-10.939, 0.124, 17.59], [-3.326, 0.123, 17.605], [-8.804, -5.589, 17.519], [-8.794, 1.831, 17.51], [-8.684, -0.207, 19.177], [-1.036, -0.204, 19.172], [-8.628, -3.446, 19.176], [-8.589, 3.932, 19.184], [-5.497, 3.419, 19.142], [-5.537, -3.984, 19.15], [-5.628, 0.327, 19.145], [-13.162, 0.333, 19.141], [-6.744, 5.628, 19.903], [-6.735, -1.794, 19.992], [-14.587, -0.086, 21.844], [-7.289, -0.142, 21.902], [-6.81, 3.881, 21.87], [-7.107, -3.594, 21.879], [-7.412, -5.517, 20.162], [-7.401, 1.916, 20.252], [-6.975, 3.835, 20.078], [-7.049, -3.588, 20.078], [-14.718, 0.12, 20.066], [-7.183, 0.107, 20.11], [-13.262, 4.135, 23.65], [-10.822, 2.635, 23.656], [-15.942, 8.632, 23.626], [-13.278, 7.114, 23.63], [-15.937, 2.622, 23.614], [-13.326, 1.16, 23.62], [-10.824, -0.33, 23.647], [-15.923, 5.616, 23.598], [-18.446, 1.177, 23.658], [-15.994, -0.334, 23.667], [-13.347, -1.81, 23.582], [-18.437, 4.14, 23.652], [-10.829, 5.623, 23.665], [-15.982, -3.289, 23.648], [-20.939, 2.636, 23.629], [-14.193, 5.624, 25.925], [-11.667, 4.133, 25.968], [-9.097, 2.64, 25.948], [-14.191, 8.603, 25.927], [-16.712, 4.146, 25.934], [-14.192, 2.639, 25.926], [-11.666, 1.157, 25.957], [-16.717, 7.1, 25.939], [-19.286, 2.657, 25.961], [-16.718, 1.176, 25.948], [-14.194, -0.334, 25.933], [-19.294, 5.623, 25.942], [-19.289, -0.319, 25.963], [-16.727, -1.811, 25.96], [-14.194, -3.285, 25.934], [-15.023, 7.109, 28.277], [-12.483, 5.622, 28.277], [-9.944, 4.136, 28.277], [-7.404, 2.649, 28.277], [-17.563, 5.622, 28.277], [-15.023, 4.136, 28.277], [-12.483, 2.649, 28.277], [-9.944, 1.163, 28.277], [-20.103, 4.136, 28.277], [-17.563, 2.649, 28.277], [-15.023, 1.163, 28.277], [-12.483, -0.324, 28.277], [-20.103, 1.163, 28.277], [-17.563, -0.324, 28.277], [-15.023, -1.81, 28.277], [-13.33, 4.136, 30.63], [-10.79, 2.649, 30.63], [-15.87, 8.595, 30.63], [-13.33, 7.109, 30.63], [-15.87, 2.649, 30.63], [-13.33, 1.163, 30.63], [-10.79, -0.324, 30.63], [-15.87, 5.622, 30.63], [-18.409, 1.163, 30.63], [-15.87, -0.324, 30.63], [-13.33, -1.81, 30.63], [-18.409, 4.136, 30.63], [-10.79, 5.622, 30.63], [-15.87, -3.296, 30.63], [-20.949, 2.649, 30.63]]}, "structure_relaxed_by_DFT": {"cell_angstrom": [[-7.619, 7.432, 0.0], [-7.619, -7.432, 0.0], [0.0, 0.0, 36.13]], "elements": ["W", "W", "W", "W", "O", "O", "O", "O", "O", "O", "O", "O", "O", "O", "O", "O", "O", "O", "O", "O", "O", "O", "O", "O", "O", "O", "O", "O", "W", "W", "W", "W", "W", "W", "W", "W", "O", "O", "O", "O", "O", "O", "O", "O", "O", "O", "O", "O", "O", "O", "O", "O", "O", "O", "O", "O", "O", "O", "O", "O", "W", "W", "W", "W", "W", "W", "W", "W", "O", "O", "O", "O", "O", "O", "O", "O", "O", "O", "O", "O", "O", "O", "O", "O", "O", "O", "O", "O", "O", "O", "O", "O", "W", "W", "W", "W", "W", "W", "W", "W", "O", "O", "O", "O", "O", "O", "O", "O", "O", "O", "O", "O", "O", "O", "O", "O", "O", "O", "O", "O", "O", "O", "O", "O", "W", "W", "W", "W", "Ag", "Ag", "Ag", "Ag", "Ag", "Ag", "Ag", "Ag", "Ag", "Ag", "Ag", "Ag", "Ag", "Ag", "Ag", "Ag", "Ag", "Ag", "Ag", "Ag", "Ag", "Ag", "Ag", "Ag", "Ag", "Ag", "Ag", "Ag", "Ag", "Ag", "Ag", "Ag", "Ag", "Ag", "Ag", "Ag", "Ag", "Ag", "Ag", "Ag", "Ag", "Ag", "Ag", "Ag", "Ag", "Ag", "Ag", "Ag", "Ag", "Ag", "Ag", "Ag", "Ag", "Ag", "Ag", "Ag", "Ag", "Ag", "Ag", "Ag"], "positions_angstrom": [[-10.818, -3.649, 7.18], [-10.818, 3.783, 7.18], [-3.421, 0.087, 7.182], [-11.04, 0.087, 7.182], [-10.7, -1.817, 7.352], [-3.081, -1.817, 7.352], [-11.168, 0.102, 5.5], [-3.549, 0.102, 5.5], [-10.736, 3.643, 5.501], [-10.736, -3.789, 5.501], [-3.531, 1.896, 7.521], [-11.15, 1.896, 7.521], [-4.948, 3.947, 8.006], [-4.948, -3.485, 8.006], [-12.684, -0.242, 8.013], [-5.064, -0.242, 8.013], [-1.636, 0.184, 7.977], [-9.256, 0.184, 7.977], [-9.154, -3.916, 8.002], [-9.154, 3.516, 8.002], [-9.336, -1.934, 9.701], [-9.336, 5.498, 9.701], [-7.039, 3.962, 9.605], [-7.039, -3.47, 9.605], [-7.199, -0.379, 9.626], [-14.818, -0.379, 9.626], [-5.478, 1.789, 9.605], [-13.097, 1.789, 9.605], [-9.236, -0.148, 9.821], [-1.616, -0.148, 9.821], [-5.035, 3.512, 9.832], [-5.035, -3.921, 9.832], [-13.09, -0.205, 9.907], [-5.47, -0.205, 9.907], [-8.735, -3.848, 9.886], [-8.735, 3.585, 9.886], [-12.616, -1.916, 10.19], [-4.997, -1.916, 10.19], [-10.899, -4.053, 10.058], [-10.899, 3.38, 10.058], [-10.971, 0.192, 10.033], [-3.351, 0.192, 10.033], [-8.686, -5.637, 10.076], [-8.686, 1.796, 10.076], [-8.792, -0.272, 11.707], [-1.172, -0.272, 11.707], [-8.776, -3.454, 11.703], [-8.776, 3.978, 11.703], [-5.533, 3.433, 11.713], [-5.533, -3.999, 11.713], [-5.512, 0.277, 11.705], [-13.131, 0.277, 11.705], [-12.62, -1.792, 13.18], [-5.001, -1.792, 13.18], [-3.254, 0.377, 13.228], [-10.873, 0.377, 13.228], [-10.969, -3.924, 13.229], [-10.969, 3.508, 13.229], [-8.666, -5.502, 13.272], [-8.666, 1.931, 13.272], [-5.446, 3.93, 13.497], [-5.446, -3.503, 13.497], [-1.131, 0.16, 13.502], [-8.751, 0.16, 13.502], [-9.283, -3.557, 13.569], [-9.283, 3.876, 13.569], [-4.968, 0.214, 13.574], [-12.588, 0.214, 13.574], [-9.359, -1.778, 13.788], [-9.361, 5.654, 13.781], [-14.675, -0.2, 13.839], [-7.058, -0.2, 13.844], [-7.164, 4.088, 13.841], [-7.166, -3.346, 13.838], [-5.409, 1.933, 13.877], [-13.027, 1.932, 13.879], [-4.884, 4.02, 15.381], [-4.901, -3.416, 15.395], [-12.47, -0.256, 15.385], [-4.859, -0.249, 15.388], [-1.634, 0.271, 15.401], [-9.276, 0.286, 15.384], [-9.268, -3.957, 15.396], [-9.261, 3.487, 15.402], [-9.272, -1.853, 17.061], [-9.267, 5.572, 17.083], [-7.06, 3.95, 17.028], [-7.071, -3.483, 17.045], [-7.119, -0.239, 16.994], [-14.724, -0.225, 17.038], [-5.349, 1.863, 16.931], [-12.963, 1.864, 16.942], [-9.246, -0.0, 17.198], [-1.634, -0.005, 17.232], [-4.94, 3.664, 17.184], [-4.939, -3.767, 17.209], [-12.964, -0.061, 17.195], [-5.366, -0.062, 17.206], [-8.82, -3.74, 17.21], [-8.807, 3.694, 17.228], [-12.592, -1.858, 17.516], [-4.979, -1.85, 17.524], [-10.84, -3.963, 17.551], [-10.836, 3.471, 17.565], [-10.957, 0.252, 17.564], [-3.349, 0.245, 17.581], [-8.744, -5.577, 17.436], [-8.726, 1.849, 17.43], [-8.759, -0.159, 19.138], [-1.122, -0.165, 19.141], [-8.739, -3.478, 19.168], [-8.686, 3.921, 19.178], [-5.457, 3.449, 19.106], [-5.482, -3.951, 19.114], [-5.565, 0.322, 19.127], [-13.093, 0.312, 19.128], [-6.807, 5.621, 19.705], [-6.818, -1.803, 19.77], [-14.611, -0.111, 21.726], [-7.266, -0.177, 21.784], [-6.843, 3.96, 21.76], [-7.124, -3.542, 21.752], [-7.362, -5.528, 20.015], [-7.361, 1.913, 20.149], [-7.013, 3.801, 19.993], [-7.087, -3.629, 19.974], [-14.716, 0.063, 19.964], [-7.175, 0.061, 20.015], [-13.268, 4.139, 23.528], [-10.847, 2.618, 23.494], [-15.975, 8.639, 23.499], [-13.277, 7.108, 23.512], [-15.969, 2.611, 23.497], [-13.337, 1.171, 23.499], [-10.848, -0.339, 23.499], [-15.963, 5.612, 23.477], [-18.466, 1.19, 23.494], [-16.035, -0.335, 23.545], [-13.347, -1.809, 23.464], [-18.458, 4.143, 23.492], [-10.845, 5.62, 23.505], [-16.026, -3.292, 23.528], [-20.951, 2.621, 23.5], [-14.216, 5.624, 25.773], [-11.673, 4.131, 25.803], [-9.124, 2.635, 25.794], [-14.214, 8.601, 25.773], [-16.737, 4.147, 25.78], [-14.214, 2.64, 25.774], [-11.678, 1.154, 25.793], [-16.739, 7.098, 25.782], [-19.299, 2.659, 25.793], [-16.745, 1.179, 25.797], [-14.215, -0.336, 25.771], [-19.31, 5.619, 25.779], [-19.294, -0.32, 25.798], [-16.747, -1.813, 25.808], [-14.215, -3.288, 25.768], [-15.024, 7.109, 28.089], [-12.485, 5.622, 28.089], [-9.945, 4.136, 28.089], [-7.405, 2.649, 28.089], [-17.564, 5.622, 28.089], [-15.024, 4.136, 28.089], [-12.485, 2.649, 28.089], [-9.945, 1.163, 28.089], [-20.104, 4.136, 28.089], [-17.564, 2.649, 28.089], [-15.024, 1.163, 28.089], [-12.485, -0.324, 28.089], [-20.104, 1.163, 28.089], [-17.564, -0.324, 28.089], [-15.024, -1.81, 28.089], [-13.331, 4.136, 30.442], [-10.791, 2.649, 30.442], [-15.871, 8.595, 30.442], [-13.331, 7.109, 30.442], [-15.871, 2.649, 30.442], [-13.331, 1.163, 30.442], [-10.791, -0.324, 30.442], [-15.871, 5.622, 30.442], [-18.411, 1.163, 30.442], [-15.871, -0.324, 30.442], [-13.331, -1.81, 30.442], [-18.411, 4.136, 30.442], [-10.791, 5.622, 30.442], [-15.871, -3.296, 30.442], [-20.95, 2.649, 30.442]]}, "notes_on_the_results": {"warnings": ["The ceramic's top, from which the height is taken, is at its highest O, and 0.21 Å above the bare face's. Of the atoms in its outer 1 Å, 4 of 4 O have risen by 0.15 to 0.21 Å."]}, "run_times": ["search of a film's placings with PET-MAD (188 atoms): 217 s on 16 vCPUs (AMD EPYC).", "r²SCAN+rVV10 relaxation of a slab, 5 runs (60 to 188 atoms): 97 to 3,273 s each on 16 vCPUs (AMD EPYC, Intel Xeon).", "r²SCAN+rVV10 levels of a slab (188 atoms): 406 s on 16 vCPUs (Intel Xeon)."]}